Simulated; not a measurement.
{"step": "a step that breaks C3–H284 and Si20–H284 and forms C2–H284 and C3–Si20, which the search gave in place of C–H + H in a bond of the channel → bare C + H₂, in a cell of charge +1", "site": "a dangling bond on C, backed by three Si", "place": "0.8 Å into the 4H-SiC from interface 2, the C face, (000-1), of 4H-SiC under SiO₂", "stack": "SiO₂ on the polar faces of 4H-SiC", "model": "The clean cell has 282 atoms and is 11.1 × 11.1 Å in the plane. It repeats 15 Å of 4H-SiC and 11 Å of amorphous SiO₂, with no vacuum. In the plane the 4H-SiC has r²SCAN's lattice constant (a = 3.078 Å). The film is one small, fully bonded network of about 2.2 g/cm³, which stands in for the glass. Interface 1 has 11 Si–O bonds to the film, with one C adatom on three Si. Interface 2 has eight C–Si and three C–O bonds to the film. The cell is one of 48 networks that were annealed by switching bonds under a model of springs, with eight H atoms on chosen sorts of site. The learned potential PET-MAD relaxed the lowest, and r²SCAN chose among eight for a low energy, a clean gap, a small field in the channel and a usual density. The cell was aged until 47 anneals and pushes with PET-MAD proposed nothing that r²SCAN put 0.01 eV lower. r²SCAN then relaxed its atoms and its period. A real interface has many local structures, and this is only one.", "method": "Plane-wave PAW DFT in our DFT code, with waves that fade out about a cutoff of 510 eV and end at 561, the one k-point (¼, ¼, ¼) and 0.01 eV of Gaussian smearing. A model of springs sketched routes for this step, with its possible partners and the sides from which they meet. PET-MAD and another learned potential followed those, and proposed 4 routes. The meta-GGA r²SCAN took a single point at each one's top, and relaxed the ends of each, with all atoms free in a fixed lattice. It ran a climbing-image nudged elastic band of five inner images on 1 of them. That path dipped under an end, so it was run again from the dip. The screened hybrid HSE06 then relaxed that route's ends and band again. The values in the double range-separated hybrid HISS are single points on HSE06's structures. A charge's periodic images are removed by this study's own solution of Komsa and Pasquarello's model for layered dielectrics. A band edge is the bulk's in the same functional, lined up by the potential in its layer. Every functional's start, top and end were solved with a search for lower electronic states. This is one step at one site of one model, and another mechanism can be lower. The energies have no vibrations, tunnelling or temperature.", "known_errors": "Against 10 measured activation energies of H₂'s reaction with dangling bonds and of the H's loss, with zero-point terms, HSE06 was 0.35 eV off on average (16% of their size). That missed our marks, but beat predicting no change between like cases. The others' mean misses were: HISS 0.36 eV (17%), r²SCAN 0.39 eV (18%). At the Si and Ge of a channel, its barriers counted from H₂ in the gas were on average 0.33 eV too low (21%), and its energies to free an H atom 0.48 eV too high (18%). Some of the measured barriers count from H₂ dissolved in the oxide, which could move that first error by 0.1 eV (6%) either way. Those are all in Si, SiGe, SiC or SiO₂, and no other material's, passivant's or step's energy was checked. This stack's HSE06 barrier for holes from 4H-SiC into amorphous SiO₂, at its (0001) face, is 0.64 eV (23%) under the median of 4 laboratories' measurements, which span 1.1 eV. This stack's HSE06 barrier for electrons from the valence edge of 4H-SiC into amorphous SiO₂, at its (0001) face, is 0.72 eV (12%) under one laboratory's measurement. In 162 cases drawn at random, a wider search from another seed found a top over 0.1 eV lower in r²SCAN for 11, by up to 1.05 eV (65% of its barrier). In 124 cases, VASP's r²SCAN barrier on the same structures differed by 0.01 eV on average (0.9%). A site alone was relaxed once from the clean stack's structure, with no search for lower forms. ", "notes": ["The path was begun for the named step, so a more direct one between these ends can be much lower.", "In HSE06 and r²SCAN the step between the relaxed ends differs from its name, as C2–H283 is bonded at both ends and H283–H284 is parted at both ends.", "In r²SCAN another route's end, with the products placed otherwise, lies 0.98 eV under this one's, so the barrier from there is that much higher."], "conventions": "The reaction energy is the end's less the start's. Each is this route's own local minimum, with the reactants or the products side by side, and their lowest form can lie well under it. Atoms keep their numbers in the clean stack, but for added ones and the site's own H, which follow those, and z runs across the layers. Each near atom is given in one periodic image, so a bond may cross the cell's edge. An IAO charge is an atom's charge in our DFT code's intrinsic atomic orbitals. This thin cell's gap is wider than the bulk's, so it can hold a carrier on atoms that it would leave in a thick layer.", "bonds_in_HSE06": {"broken": ["C3–H284", "Si20–H284"], "formed": ["C2–H284", "C3–Si20"]}, "barrier_eV": {"HSE06": 0.87, "HISS": 1.02, "r²SCAN": 0.85}, "reverse_barrier_eV": {"HSE06": 0.82, "HISS": 0.91, "r²SCAN": 0.79}, "reaction_energy_eV": {"HSE06": 0.04, "HISS": 0.11, "r²SCAN": 0.06}, "eV over the neutral dangling bond alone, H₂ in the gas and a hole at the valence edge of 4H-SiC": {"start": {"HSE06": -2.02, "HISS": -2.3, "r²SCAN": -1.5}, "top": {"HSE06": -1.15, "HISS": -1.28, "r²SCAN": -0.65}, "end": {"HSE06": -1.97, "HISS": -2.2, "r²SCAN": -1.44}}, "agreement_of_the_functionals": {"spread_of_the_barrier": "0.17 eV, or 20% of HSE06's barrier", "all_give_the_reaction_energy_one_sign": true}, "paths": {"HSE06": {"distance_along_it_angstrom": [0.0, 0.69, 1.54, 2.24, 2.73, 3.44, 3.95], "uncorrected_energy_eV": [0.0, 0.03, 0.15, 0.86, 0.31, 0.12, 0.03], "lengths_angstrom": {"C2–H284": [3.47, 2.83, 2.23, 1.49, 1.13, 1.12, 1.13], "C3–Si20": [2.55, 2.58, 2.2, 1.98, 1.95, 1.93, 1.93], "C3–H284": [1.13, 1.12, 1.12, 1.5, 2.01, 2.19, 2.39], "Si17–H284": [2.73, 2.33, 1.87, 1.63, 1.75, 1.88, 1.95], "Si20–H284": [1.69, 1.67, 1.78, 2.21, 2.5, 2.9, 3.27], "H283–H284": [3.52, 2.94, 2.49, 1.89, 1.62, 1.49, 1.46]}}, "r²SCAN": {"distance_along_it_angstrom": [0.0, 0.7, 1.45, 2.15, 2.7, 3.19, 3.82], "uncorrected_energy_eV": [0.0, 0.03, 0.18, 0.85, 0.32, 0.19, 0.05], "lengths_angstrom": {"C2–H284": [3.39, 2.76, 2.24, 1.49, 1.12, 1.12, 1.13], "C3–Si20": [2.58, 2.57, 2.2, 1.98, 1.94, 1.94, 1.93], "C3–H284": [1.13, 1.13, 1.12, 1.51, 2.03, 2.15, 2.4], "Si17–H284": [2.68, 2.28, 1.88, 1.62, 1.76, 1.86, 1.97], "Si20–H284": [1.67, 1.66, 1.77, 2.22, 2.55, 2.81, 3.27], "H283–H284": [3.44, 2.9, 2.49, 1.89, 1.61, 1.51, 1.46]}}}, "hydrogen's_vibrations_in_r²SCAN": {"moving_atoms_with_all_others_held": ["H284"], "harmonic_modes_per_cm": {"start": [571, 1307, 2629], "top": ["1297i", 1108, 1667], "end": [793, 1101, 2565]}, "zero_point_energy_to_add_eV": {"barrier": {"H": -0.107, "D": -0.076}, "reverse_barrier": {"H": -0.104, "D": -0.074}, "reaction_energy": {"H": -0.003, "D": -0.002}}}, "rates": {"about": "Estimates as (kT/h) exp(−barrier/kT), with any zero-point term above, and with no entropy or tunnelling. They are for atoms that already lie as at that end, so the supply of a reactant isn't in them. A barrier under 0.15 eV has none, nor has a path with no top between its ends, or an end that is held or that lies over a dip. The isotope ratio is from the harmonic partition functions of the modes above. An error of 0.1 eV is a factor of 18 at 125 °C, and of 6 at 400 °C.", "forward at 125 °C": {"log10_per_second": {"HSE06": 3.3, "HISS": 1.4, "r²SCAN": 3.5}, "spread_in_decades": 2.1, "rate_over_that_with_D_for_every_moving_H": 2.8}, "forward at 400 °C": {"log10_per_second": {"HSE06": 7.4, "HISS": 6.3, "r²SCAN": 7.6}, "spread_in_decades": 1.3, "rate_over_that_with_D_for_every_moving_H": 2.0}, "reverse at 125 °C": {"log10_per_second": {"HSE06": 3.9, "HISS": 2.7, "r²SCAN": 4.2}, "spread_in_decades": 1.5, "rate_over_that_with_D_for_every_moving_H": 2.6}, "reverse at 400 °C": {"log10_per_second": {"HSE06": 7.8, "HISS": 7.1, "r²SCAN": 8.0}, "spread_in_decades": 0.9, "rate_over_that_with_D_for_every_moving_H": 1.9}}, "electrons_in_HSE06": {"gap of 4H-SiC, eV": 3.13, "start": {"iao_charges": {"H283": 0.22, "H284": 0.13, "C2": -0.99, "C3": -0.4, "Si17": 1.08}, "localised orbitals over the valence edge of 4H-SiC": [{"eV": 2.77, "spin": "both", "filling": 0.0, "largest_shares": {"Si20": 0.2, "H284": 0.05, "Si53": 0.04, "C35": 0.04}}]}, "top": {"iao_charges": {"H283": 0.22, "H284": 0.28, "C2": -0.95, "C3": -0.52, "Si17": 1.12}}, "end": {"iao_charges": {"H283": 0.27, "H284": 0.28, "C2": -0.97, "C3": -0.56, "Si17": 1.13}}}, "ends_in_HSE06": {"start": [{"atom": "H283", "bonds_angstrom": {"C2": 1.097}}, {"atom": "H284", "bonds_angstrom": {"C3": 1.126, "Si20": 1.69}, "bond_angles_degrees": [129.0]}, {"atom": "C2", "bonds_angstrom": {"H283": 1.097, "Si17": 1.852, "Si19": 1.875, "Si16": 1.888}, "bond_angles_degrees": [106.7, 107.1, 108.4, 109.3, 111.8, 113.4]}, {"atom": "C3", "bonds_angstrom": {"H284": 1.126, "O256": 1.405, "Si17": 1.899, "Si18": 1.912}, "bond_angles_degrees": [98.3, 98.4, 100.0, 114.0, 120.0, 126.8]}, {"atom": "Si17", "bonds_angstrom": {"C2": 1.852, "C13": 1.865, "C32": 1.87, "C3": 1.899}, "bond_angles_degrees": [99.9, 110.0, 110.4, 111.4, 111.6, 113.1]}], "end": [{"atom": "H283", "bonds_angstrom": {"C2": 1.112}}, {"atom": "H284", "bonds_angstrom": {"C2": 1.129}}, {"atom": "C2", "bonds_angstrom": {"H283": 1.112, "H284": 1.129, "Si19": 1.92, "Si16": 2.016, "Si17": 2.027}}, {"atom": "C3", "bonds_angstrom": {"O256": 1.457, "Si17": 1.868, "Si18": 1.914, "Si20": 1.933}, "bond_angles_degrees": [98.0, 106.7, 108.6, 113.2, 113.7, 116.5]}, {"atom": "Si17", "bonds_angstrom": {"C32": 1.83, "C13": 1.832, "C3": 1.868, "C2": 2.027}, "bond_angles_degrees": [102.0, 107.1, 110.6, 110.9, 112.0, 113.5]}]}, "near_atoms_in_HSE06_angstrom": {"start": {"H284": [-0.13, 1.86, -0.35], "C2": [0.08, -1.58, 0.04], "C3": [-1.08, 1.28, -0.15], "Si17": [-1.22, -0.42, 0.66], "H283": [0.0, -1.58, -1.05], "O256": [-1.36, 0.9, -1.48], "Si19": [1.82, -1.08, 0.54], "Si20": [1.26, 1.97, 0.6], "C7": [2.28, 0.66, -0.19], "C32": [-1.19, -0.35, 2.53], "C13": [-2.92, -0.92, 0.07], "C35": [0.95, 1.88, 2.43], "C34": [1.81, -1.07, 2.45], "Si16": [-0.36, -3.31, 0.67], "Si18": [-2.13, 2.64, 0.69], "Si214": [-2.72, 1.27, -2.31], "C5": [3.12, -2.33, -0.06], "C8": [1.37, 3.68, -0.06], "O266": [1.64, -3.03, -2.33], "Si58": [-2.47, 0.88, 3.18], "O246": [-2.38, -2.53, -2.37], "C14": [-3.8, 2.1, 0.08], "O273": [0.05, 3.27, -2.58], "Si25": [-4.19, 0.35, 0.69], "Si24": [-3.29, -2.6, 0.79], "Si213": [3.08, -2.39, -1.95], "O271": [-3.66, 2.19, -1.35], "C11": [0.92, -4.5, 0.05], "C4": [-1.64, 4.33, 0.08], "H185": [-1.66, 4.31, -1.01], "Si206": [0.9, -4.36, -1.8], "O251": [-0.6, -4.39, -2.36]}, "top, those over 0.1 Å from the start": {"H284": [0.0, 0.0, 0.0], "C3": [-0.81, 1.26, -0.02], "Si17": [-1.37, -0.43, 0.75], "O256": [-1.12, 1.07, -1.41], "Si20": [0.98, 1.93, 0.47], "Si18": [-2.03, 2.61, 0.74], "Si214": [-2.53, 1.29, -2.24], "O273": [0.14, 3.35, -2.65], "O271": [-3.56, 2.17, -1.34]}, "end, those over 0.1 Å from the start": {"H284": [-0.27, -0.83, -0.85], "C2": [0.13, -1.55, -0.07], "C3": [-0.85, 1.32, 0.03], "Si17": [-1.29, -0.35, 0.74], "H283": [0.37, -2.14, -0.98], "O256": [-1.09, 1.01, -1.38], "Si20": [0.94, 1.9, 0.48], "Si214": [-2.5, 1.28, -2.22], "O273": [0.14, 3.34, -2.65], "O271": [-3.51, 2.19, -1.33]}}, "other_routes_in_r²SCAN": ["Its end relaxed to quite another structure.", "Its end relaxed to quite another structure."], "run_times": ["r²SCAN relaxation in our DFT code (282 atoms): 48 s on 16 vCPUs (AMD EPYC).", "r²SCAN single point with a search for lower states in our DFT code, 5 runs (281 to 283 atoms): 100 to 181 s each on 16 vCPUs (AMD EPYC).", "sketches of the reaction's routes from a model of springs: 6 s on 2 vCPUs (AMD EPYC).", "searches for saddles and their ends with a learned potential, and not DFT (283 atoms): 38 s on one shared H100.", "r²SCAN single point in our DFT code, 4 runs (283 atoms): 80 to 145 s each on 16 vCPUs (Intel Xeon, Intel Xeon Platinum 8488C).", "r²SCAN relaxation of a reaction's end in our DFT code, 11 runs (281 to 283 atoms): 63 to 511 s each on 16 vCPUs (AMD EPYC 9755, AMD EPYC 9R45, Intel Xeon, Intel Xeon 6975P-C).", "search of the reaction's routes with the learned potential PET-MAD (283 atoms): 840 s on 16 vCPUs (Intel Xeon).", "r²SCAN elastic band in our DFT code, 2 runs (283 atoms): 597 to 1,030 s each on 16 vCPUs (AMD EPYC, Intel Xeon 6975P-C).", "HSE06 relaxation in our DFT code (282 atoms): 221 s on 16 vCPUs (AMD EPYC).", "HSE06 single point with a search for lower states in our DFT code, 2 runs (281 to 282 atoms): 29 to 31 s each on one H200.", "HSE06 relaxation of a reaction's end in our DFT code, 2 runs (283 atoms): 254 to 260 s each on 16 vCPUs (AMD EPYC, Intel Xeon).", "HSE06 elastic band in our DFT code (283 atoms): 1,503 s on 32 vCPUs (AMD EPYC).", "HSE06 single point with a search for lower states in our DFT code, 3 runs (283 atoms): 30 to 32 s each on one H100.", "HSE06 relaxation of a reaction's end in our DFT code (281 atoms): 17 s on one H200.", "HISS single point with a search for lower states in our DFT code, 3 runs (283 atoms): 46 s each on one H100.", "HISS single point with a search for lower states in our DFT code, 2 runs (281 to 282 atoms): 43 to 53 s each on one H200.", "r²SCAN displacements of hydrogen in our DFT code, 3 runs (283 atoms): 127 to 195 s each on 16 vCPUs (AMD EPYC, Intel Xeon, Intel Xeon 6975P-C)."]}